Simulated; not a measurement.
{"material": "Ni(111) on InTaO₄(010) (wolframite structure)", "family": "metal films on oxides and halides", "design": {"metal": "Ni(111)", "substrate": "InTaO4(010)"}, "interface": "Ni(111) on InTaO₄(010) (wolframite structure)", "metal_structure": "fcc", "model": "A clean film on a clean face, at 0 K. It is strained to a common cell with at least six of its atoms to a layer, and never to a smaller one or a multiple of that, even where the two lattices match, so it usually meets the face at many different sites. The work of adhesion is the work to part them, or twice the metal's surface energy if that is less. The contact angle follows from it by the Young–Dupré equation.", "method": "r²SCAN+rVV10 with PAW at 450 eV, in the DFT code. The learned potential PET-MAD searched for the face's reconstruction and the film's placing, and DFT relaxed the lowest that it found, with the ceramic's lower half held and the film's outer layers rigid. There is no dipole correction. Each material's crystal and surface energy, and an insulator's band edges, were calculated once beforehand, and aren't among this design's timed runs.", "check_against_measurements": {"summary": "The work of adhesion was compared with published wetting, mostly read at second hand (Harding 1970, Ogino 1973, Li 1992, Gladkikh 2015, and others). Nearly all is of liquid drops, whose works were divided by 0.78, the median ratio of the liquids' measured tensions to the calculated surface energies. On 46 pairs, changes were 0.73 J/m² off, against 0.84 for predicting none, but changes of substrate alone were no better than predicting none, and Fe, Co and Ni on silica came out about 1 J/m² too low. So the least change is supported only for a change of metal. A single contact angle, fitted to all pairs, does better, at 0.60. Pairs that reacted in the laboratory were left out, though some are allowed here, such as Ti on MgO. The angle was not scored, and the height and the barrier are unchecked. Three pairs that were found later, on Y₂O₃ and BaTiO₃, were missed by 0.4 to 0.6 J/m², and leave those figures nearly as they are. Only 16 of the listed crystals were compared, so the rest are unchecked, as are films of Sb, Bi and compounds.", "properties": {"work of adhesion": {"bar": "missed, with an error in a change of 0.73 J/m² where at most 0.45 was allowed, and 73% of signs right where 80% were needed", "least_change_taken_as_resolved": "0.8 J/m²"}}, "failed": {"a work of adhesion's change between two substrates": "an error in a change of 0.68 J/m², against a bar of 0.45 and 0.60 for predicting no change"}}, "warnings": ["The pair was screened for reactions by a potential with no spin, which can miss this metal's.", "There is no Hubbard U, and no spin unless the metal is a magnet, so electrons that pass to the oxide's cations are poorly described."], "work_of_adhesion_J_per_m2": 1.72, "work_to_part_J_per_m2": 1.72, "work_to_part_before_sides_relax_J_per_m2": 2.48, "work_to_part_by_PET_MAD_J_per_m2": 1.32, "given_back_as_sides_relax_J_per_m2": {"film": 0.12, "ceramic": 0.63}, "contact_angle_degrees": 108, "metal_surface_energy_J_per_m2": 2.47, "ceramic_surface_energy_mean_of_both_faces_J_per_m2": 1.17, "first_layer_above_highest_ceramic_atom_angstrom": 1.82, "first_layer_to_nearest_ceramic_atom": {"Ni–O": {"least_angstrom": 1.97, "mean_angstrom": 2.42, "film_atoms": 10, "film_atoms_near_the_least": 6, "near_means_within_angstrom": 0.35}, "Ni–In": {"least_angstrom": 2.48, "mean_angstrom": 3.01, "film_atoms": 10, "film_atoms_near_the_least": 3, "near_means_within_angstrom": 0.35}, "Ni–Ta": {"least_angstrom": 3.36, "mean_angstrom": 3.83, "film_atoms": 10, "film_atoms_near_the_least": 6, "near_means_within_angstrom": 0.35}}, "in_the_top_angstrom_of_a_cell_of_the_bare_face": "2 O and 1 In", "area_angstrom2": 49.8, "film_principal_strains": [0.0258, -0.0671], "angle_as_laid_between_film_shortest_in_plane_bond_and_face_shortest_repeat_degrees": 0.0, "k_mesh": [5, 3, 1], "electron_barrier_with_HSE06_edges_eV": 1.88, "ceramic_HSE06_gap_on_its_mesh_eV": 5.46, "barrier_range_over_the_middle_atoms_eV": 0.16, "barrier_definition": "The bulk's HSE06 conduction edge, lined up on the electrostatic potential at the slab's middle atoms, less the slab's r²SCAN+rVV10 Fermi level. The range is the span of those atoms' line-ups. That span is between single sites of a thin, relaxed slab, and isn't the mean's error. In 173 test designs the innermost atoms alone moved the mean by at most about 0.25 eV.", "bulk_HSE06_and_r2SCAN_edges_seconds_on_16_CPUs": 35, "crystals": ["InTaO₄ is indexed in P2/c, with a = 4.831 Å, b = 5.777 Å, c = 5.155 Å, β = 91.3°, as DFT relaxed it. It started from the Crystallography Open Database's entry 4329321, which PET-MAD relaxed first."], "structure_relaxed_by_PET_MAD": {"cell_angstrom": [[-0.109, 4.83, 0.0], [-10.31, 0.0, 0.0], [0.0, 0.0, 29.237]], "elements": ["O", "O", "O", "O", "In", "In", "Ta", "Ta", "O", "O", "O", "O", "O", "O", "O", "O", "Ta", "Ta", "In", "In", "O", "O", "O", "O", "O", "O", "O", "O", "In", "In", "Ta", "Ta", "O", "O", "O", "O", "O", "O", "O", "O", "Ta", "Ta", "In", "In", "O", "O", "O", "O", "Ni", "Ni", "Ni", "Ni", "Ni", "Ni", "Ni", "Ni", "Ni", "Ni", "Ni", "Ni", "Ni", "Ni", "Ni", "Ni", "Ni", "Ni", "Ni", "Ni", "Ni", "Ni", "Ni", "Ni", "Ni", "Ni", "Ni", "Ni", "Ni", "Ni", "Ni", "Ni", "Ni", "Ni", "Ni", "Ni", "Ni", "Ni", "Ni", "Ni"], "positions_angstrom": [[-2.293, 1.256, 5.5], [-7.448, 1.256, 5.5], [-0.39, 3.577, 5.501], [-5.544, 3.577, 5.501], [-3.864, 0.001, 6.025], [-9.018, 0.001, 6.025], [-1.342, 2.416, 6.626], [-6.496, 2.416, 6.626], [-4.913, 1.354, 7.151], [-10.067, 1.354, 7.151], [-2.926, 3.478, 7.151], [-8.081, 3.478, 7.151], [-0.385, 3.458, 8.292], [-5.54, 3.458, 8.292], [-2.3, 1.372, 8.292], [-7.455, 1.372, 8.292], [-3.92, 2.414, 8.741], [-9.075, 2.414, 8.741], [-1.398, 4.83, 9.555], [-6.553, 4.83, 9.555], [-3.17, 3.668, 9.925], [-8.324, 3.668, 9.925], [-4.672, 1.162, 9.925], [-9.827, 1.162, 9.925], [-2.087, 1.157, 11.301], [-7.253, 1.167, 11.323], [-0.587, 3.66, 11.307], [-5.755, 3.666, 11.315], [-3.975, 4.829, 11.602], [-9.135, 4.835, 11.609], [-1.344, 2.41, 12.496], [-6.501, 2.418, 12.508], [-4.87, 1.352, 12.906], [-10.012, 1.358, 12.946], [-2.99, 3.448, 12.892], [-8.142, 3.48, 12.921], [-0.438, 3.479, 14.101], [-5.557, 3.467, 14.117], [-2.266, 1.323, 14.082], [-7.435, 1.394, 14.15], [-3.906, 2.399, 14.438], [-9.086, 2.447, 14.46], [-1.28, 0.017, 15.44], [-6.434, -0.008, 15.411], [-3.095, 3.481, 15.754], [-8.412, 3.7, 15.702], [-4.655, 1.226, 15.717], [-9.834, 1.416, 15.909], [-6.796, 7.39, 17.786], [-6.759, 4.987, 17.858], [-8.725, 3.604, 17.595], [-8.827, 5.993, 17.612], [-10.864, 4.444, 17.816], [-12.918, 3.073, 17.584], [-10.92, 6.896, 17.602], [-12.918, 5.489, 17.772], [-4.701, 3.968, 17.78], [-4.741, 6.362, 17.605], [-5.46, 7.656, 19.746], [-5.388, 5.263, 19.758], [-7.445, 3.771, 19.763], [-7.518, 6.202, 19.741], [-9.496, 4.781, 19.716], [-11.57, 3.269, 19.705], [-9.574, 7.212, 19.661], [-11.59, 5.724, 19.746], [-13.624, 4.282, 19.736], [-13.69, 6.709, 19.677], [-3.989, 3.092, 21.736], [-4.044, 5.507, 21.736], [-6.073, 4.058, 21.736], [-6.128, 6.473, 21.736], [-8.157, 5.024, 21.736], [-10.186, 3.575, 21.736], [-8.212, 7.438, 21.736], [-10.241, 5.99, 21.736], [-12.27, 4.541, 21.736], [-12.325, 6.956, 21.736], [-6.841, 7.6, 23.738], [-6.786, 5.185, 23.738], [-8.815, 3.736, 23.738], [-8.87, 6.151, 23.738], [-10.899, 4.702, 23.738], [-12.928, 3.253, 23.738], [-10.954, 7.117, 23.738], [-12.983, 5.668, 23.738], [-4.702, 4.219, 23.738], [-4.757, 6.634, 23.738]]}, "structure_relaxed_by_DFT": {"cell_angstrom": [[-0.109, 4.83, 0.0], [-10.31, 0.0, 0.0], [0.0, 0.0, 29.237]], "elements": ["O", "O", "O", "O", "In", "In", "Ta", "Ta", "O", "O", "O", "O", "O", "O", "O", "O", "Ta", "Ta", "In", "In", "O", "O", "O", "O", "O", "O", "O", "O", "In", "In", "Ta", "Ta", "O", "O", "O", "O", "O", "O", "O", "O", "Ta", "Ta", "In", "In", "O", "O", "O", "O", "Ni", "Ni", "Ni", "Ni", "Ni", "Ni", "Ni", "Ni", "Ni", "Ni", "Ni", "Ni", "Ni", "Ni", "Ni", "Ni", "Ni", "Ni", "Ni", "Ni", "Ni", "Ni", "Ni", "Ni", "Ni", "Ni", "Ni", "Ni", "Ni", "Ni", "Ni", "Ni", "Ni", "Ni", "Ni", "Ni", "Ni", "Ni", "Ni", "Ni"], "positions_angstrom": [[-2.293, 1.256, 5.5], [-7.448, 1.256, 5.5], [-0.39, 3.577, 5.501], [-5.544, 3.577, 5.501], [-3.864, 0.001, 6.025], [-9.018, 0.001, 6.025], [-1.342, 2.416, 6.626], [-6.496, 2.416, 6.626], [-4.913, 1.354, 7.151], [-10.067, 1.354, 7.151], [-2.926, 3.478, 7.151], [-8.081, 3.478, 7.151], [-0.385, 3.458, 8.292], [-5.54, 3.458, 8.292], [-2.3, 1.372, 8.292], [-7.455, 1.372, 8.292], [-3.92, 2.414, 8.741], [-9.075, 2.414, 8.741], [-1.398, 4.83, 9.555], [-6.553, 4.83, 9.555], [-3.17, 3.668, 9.925], [-8.324, 3.668, 9.925], [-4.672, 1.162, 9.925], [-9.827, 1.162, 9.925], [-2.101, 1.172, 11.291], [-7.256, 1.172, 11.286], [-0.593, 3.665, 11.29], [-5.751, 3.666, 11.283], [-3.983, 4.834, 11.629], [-9.137, 4.844, 11.63], [-1.352, 2.422, 12.498], [-6.51, 2.424, 12.494], [-4.876, 1.374, 12.894], [-10.038, 1.364, 12.926], [-2.977, 3.482, 12.914], [-8.142, 3.476, 12.892], [-0.445, 3.483, 14.097], [-5.575, 3.487, 14.076], [-2.273, 1.369, 14.1], [-7.443, 1.382, 14.095], [-3.933, 2.421, 14.455], [-9.09, 2.441, 14.461], [-1.307, 0.012, 15.457], [-6.451, 0.006, 15.414], [-3.29, 3.536, 15.847], [-8.413, 3.695, 15.661], [-4.645, 1.212, 15.677], [-9.762, 1.37, 15.884], [-6.706, 7.33, 17.798], [-6.64, 4.911, 17.892], [-8.636, 3.55, 17.611], [-8.696, 5.934, 17.594], [-10.776, 4.394, 17.836], [-12.781, 3.012, 17.627], [-10.804, 6.844, 17.636], [-12.804, 5.449, 17.801], [-4.558, 3.944, 17.611], [-4.637, 6.326, 17.63], [-5.33, 7.62, 19.72], [-5.265, 5.201, 19.759], [-7.328, 3.705, 19.788], [-7.393, 6.139, 19.754], [-9.384, 4.718, 19.721], [-11.447, 3.216, 19.726], [-9.452, 7.139, 19.686], [-11.474, 5.665, 19.778], [-13.517, 4.21, 19.74], [-13.569, 6.633, 19.71], [-3.862, 3.009, 21.765], [-3.916, 5.424, 21.765], [-5.945, 3.975, 21.765], [-6.0, 6.39, 21.765], [-8.029, 4.941, 21.765], [-10.058, 3.492, 21.765], [-8.084, 7.356, 21.765], [-10.113, 5.907, 21.765], [-12.142, 4.458, 21.765], [-12.197, 6.873, 21.765], [-6.713, 7.517, 23.767], [-6.658, 5.102, 23.767], [-8.687, 3.653, 23.767], [-8.742, 6.068, 23.767], [-10.771, 4.619, 23.767], [-12.8, 3.17, 23.767], [-10.826, 7.034, 23.767], [-12.855, 5.585, 23.767], [-4.574, 4.136, 23.767], [-4.629, 6.551, 23.767]]}, "run_times": ["search of a film's placings with PET-MAD (88 atoms): 67 s on 16 vCPUs (Intel Xeon).", "r²SCAN+rVV10 relaxation of a slab, 5 runs (40 to 88 atoms): 44 to 1,719 s each on 16 vCPUs (AMD EPYC, Intel Xeon).", "r²SCAN+rVV10 levels of a slab (88 atoms): 207 s on 16 vCPUs (AMD EPYC)."]}